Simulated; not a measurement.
{"material": "amorphous SiO₂/largely crystalline HfO₂ with an oxide layer of 75% Sn and 25% Tm", "family": "dipole layers between amorphous silica and largely crystalline hafnia", "design": {"dopant": "Sn", "codopant": "Tm", "share": 25}, "added_cations_1e14_per_cm2": {"Sn": 5.44, "Tm": 1.81}, "method": "Learned potentials made this structure. NEP89 quenched the two films, and PET-MAD relaxed them, and then, with every mass set to 25 u, melted the middle of the stack at 5000 K, held it at 3200 K for 4.5 ps, cooled it to 1400 K in 9 ps and then to 100 K, and relaxed it. r²SCAN in our DFT code at 500 eV (PAW, Γ point, dipole correction) then relaxed it for up to 12 steps, towards 0.12 eV/Å. Atoms tagged 0 stayed where the potentials put them, and those tagged 2 moved as one body. The undoped stacks' and crystalline oxides' values were calculated beforehand in our DFT code, with the same PAW files. A threshold shift is the vacuum step of a blank, which is the same stack with a layer of HfO₂, less this stack's. The learned potential is poor for open 4f shells, so it melted Lu in place of Tm, and only the DFT relaxation tells the two apart. There Tm is trivalent, with its 4f electrons held in the core, so their levels are left out of the gap.", "check_against_measurements": "This method missed its check: for six elements, differences between mean shifts were 0.32 V off, where 0.25 was allowed and predicting no change gives 0.44. That supports a large change's direction, and not its size. The other quantities are unchecked. No measured shift was compared for Sn. No measured shift was compared for Tm.", "limits": "There is no silicon channel, gate metal or fixed charge, and the layer was put at the interface by hand. The potentials have no explicit long-range electrostatics. PET-MAD's energies favour large dipoles more than r²SCAN's do, so it probably exaggerates differences between layers. The slab's free faces can set its gap. The melt's height is fixed by an assumed volume for each oxide, which the added thickness mostly repeats.", "note": "This is one small glass. Its step scatters from glass to glass by 0.6 to 1.2 V, depending on the layer, so only the mean of many is a prediction. A state's shares are as our DFT code divides it among the atoms, and another division would give other shares.", "caution": "Some of these results are doubtful; see the notes after them.", "zero_of_the_shifts": "The blank only adds HfO₂ to HfO₂, which should shift nothing, yet its vacuum step lies 0.26 ± 0.05 V from that of the stack with no layer, for an unknown cause. So the zero of these shifts is unsure by about that much, and those from the blank were mostly more negative than the measured ones. This layer's mean shift is negative from the blank and positive from the stack with no layer, so the calculation doesn't show which way it moves a threshold.", "threshold_shift_of_all_cells_V": {"mean": -0.07, "standard_error": 0.075, "cells": 117, "mean_from_the_stack_with_no_layer": 0.19}, "r2SCAN": {"vacuum_step_hafnia_less_silica_eV": -0.789, "slab_gap_eV": 3.061, "highest_filled_state_shares": {"Si": 0.0, "O": 0.94, "Hf": 0.05, "Sn": 0.0, "Tm": 0.01}, "lowest_empty_state_shares": {"Si": 0.02, "O": 0.59, "Hf": 0.09, "Sn": 0.28, "Tm": 0.01}, "threshold_shift_V": -1.303, "largest_force_left_eV_per_angstrom": 0.079, "dopants": {"Sn": {"effective_coordination_number": 5.16, "oxygen_bond_angstrom": 2.043, "share_of_its_oxygens_on_Si": 0.12, "share_of_its_oxygens_on_Hf": 0.8}, "Tm": {"effective_coordination_number": 5.68, "oxygen_bond_angstrom": 2.24, "share_of_its_oxygens_on_Si": 0.08, "share_of_its_oxygens_on_Hf": 0.75}}, "Si_O_Si_bridges": 43, "oxygens_on_one_Si": 9, "O_O_bonds": 0}, "structure_from_the_learned_potentials": {"cell_angstrom": [10.5, 10.5, 29.0], "elements": "Si O Si Si Si O O O O Si O O Si O O O O O Si O O Si O O Si Si O Si O Si O O O O Si O O Si O Si O O O Si Si O Si Si Si O Si O O O Si O O O O O O O O Si O O O O O Si O O O Hf Hf Hf Hf Hf Hf O Hf O Hf O O O O O Hf Hf O O O O Hf O O O Hf O O O O O Hf O O O O Hf Hf Hf Hf O O O O O O O O Hf O Hf O O O Hf O O O O Hf O O O O Hf O Hf O O Hf O O Sn O O Sn O O O O O O Sn Sn O O Sn Tm Sn O O Tm O O", "tags": "11110110001110111110001100100110001001000111100100111100011001000011011112122121111121212221122221111212121121221211221111211221112211222222122211111111111111111111111", "positions_angstrom": [[9.982, 8.288, 11.971], [9.436, 1.024, 14.392], [5.991, 7.612, 11.852], [2.271, 7.24, 9.434], [8.864, 7.868, 6.351], [10.17, 2.171, 12.034], [1.547, 5.924, 10.125], [5.533, 2.681, 6.688], [7.373, 4.471, 6.048], [2.384, 2.802, 8.904], [2.986, 9.721, 12.736], [9.358, 3.94, 10.267], [5.389, 4.643, 11.77], [10.433, 10.126, 8.579], [4.237, 10.017, 10.334], [9.11, 1.398, 9.794], [9.445, 8.149, 10.387], [3.465, 1.894, 9.71], [8.131, 7.546, 9.539], [9.747, 3.645, 5.399], [7.304, 3.575, 8.492], [9.928, 2.061, 5.779], [6.119, 6.034, 12.318], [0.384, 9.593, 12.458], [4.35, 5.27, 8.808], [6.373, 3.944, 7.199], [2.206, 8.394, 10.566], [0.784, 9.171, 7.567], [3.167, 4.187, 8.689], [1.121, 5.68, 11.637], [0.4, 6.921, 12.271], [6.188, 0.344, 5.669], [8.029, 0.079, 7.515], [1.421, 7.861, 8.252], [10.094, 2.508, 10.485], [2.064, 2.247, 7.44], [4.922, 0.519, 8.022], [6.414, 1.805, 11.737], [10.311, 8.581, 6.43], [8.949, 4.845, 6.181], [3.718, 6.763, 8.888], [1.554, 10.094, 14.943], [6.197, 8.642, 13.125], [8.517, 4.542, 9.038], [4.69, 0.856, 9.576], [1.906, 10.106, 6.884], [2.13, 1.106, 6.307], [9.022, 2.038, 13.201], [5.07, 1.144, 6.522], [5.334, 5.141, 7.539], [3.468, 9.049, 11.335], [4.4, 7.762, 11.578], [6.085, 1.4, 10.189], [8.015, 5.942, 9.636], [7.746, 10.481, 5.909], [3.649, 1.097, 5.724], [9.071, 6.394, 5.676], [5.081, 4.983, 10.21], [6.449, 3.425, 11.806], [9.815, 1.931, 7.408], [0.899, 1.515, 5.308], [5.266, 1.026, 12.562], [9.45, 4.824, 7.738], [9.256, 0.728, 8.347], [8.181, 7.773, 7.836], [7.981, 8.925, 5.469], [1.505, 4.407, 12.402], [7.803, 1.32, 12.372], [8.751, 1.072, 5.192], [1.567, 10.418, 13.316], [6.836, 7.995, 10.471], [1.044, 2.726, 9.799], [3.486, 7.882, 18.905], [7.032, 9.175, 23.379], [5.454, 5.22, 16.133], [8.782, 6.591, 22.28], [5.28, 1.339, 22.278], [3.37, 5.911, 19.353], [5.28, 6.588, 22.281], [2.001, 2.251, 16.656], [7.031, 5.451, 19.732], [10.35, 7.493, 17.806], [5.476, 2.389, 18.501], [4.015, 3.702, 19.088], [1.779, 10.47, 23.749], [8.707, 6.536, 20.059], [0.035, 5.182, 21.801], [1.634, 6.506, 20.196], [0.031, 9.178, 23.38], [1.78, 6.589, 22.285], [0.028, 10.432, 21.796], [1.972, 1.145, 19.989], [1.928, 4.799, 18.082], [3.529, 10.427, 21.794], [0.031, 3.926, 23.382], [7.032, 2.452, 21.99], [1.778, 2.776, 23.805], [5.269, 6.24, 20.166], [7.726, 8.122, 14.605], [7.438, 8.584, 17.673], [9.029, 4.856, 17.733], [8.782, 8.027, 23.807], [1.295, 9.206, 19.817], [5.28, 10.468, 23.75], [7.179, 10.244, 19.528], [0.032, 7.708, 21.99], [6.576, 6.085, 17.842], [5.658, 1.255, 20.154], [8.779, 10.468, 23.754], [3.288, 9.868, 19.418], [8.782, 1.34, 22.279], [3.531, 9.175, 23.378], [0.014, 0.368, 19.541], [1.781, 8.029, 23.808], [1.66, 7.299, 15.691], [4.058, 6.1, 17.269], [7.033, 10.425, 21.794], [3.53, 7.702, 21.992], [5.347, 9.461, 19.126], [9.099, 9.272, 19.815], [8.705, 3.49, 13.799], [2.713, 3.287, 13.802], [0.03, 2.46, 21.987], [2.196, 2.742, 18.516], [8.712, 8.056, 12.901], [7.032, 7.702, 21.991], [8.778, 5.218, 23.751], [10.497, 7.715, 19.794], [8.718, 1.307, 20.066], [1.836, 1.516, 13.244], [5.281, 2.776, 23.804], [3.527, 5.175, 21.798], [8.646, 0.451, 16.15], [1.16, 4.298, 15.026], [7.028, 5.176, 21.796], [3.53, 2.453, 21.99], [5.279, 5.217, 23.754], [3.529, 3.924, 23.381], [8.782, 2.776, 23.807], [1.778, 1.341, 22.276], [4.108, 4.092, 12.594], [5.281, 8.027, 23.805], [7.031, 3.924, 23.379], [1.781, 5.219, 23.761], [6.116, 7.058, 15.463], [2.229, 5.517, 16.228], [9.01, 2.453, 16.533], [7.064, 10.105, 15.088], [3.034, 0.592, 16.212], [2.25, 9.767, 17.511], [4.451, 9.598, 15.81], [7.261, 1.023, 17.909], [8.661, 6.356, 15.45], [3.74, 4.632, 15.161], [10.165, 10.477, 17.522], [8.464, 6.838, 17.381], [5.285, 10.446, 14.184], [7.114, 3.522, 19.348], [9.351, 8.998, 15.571], [8.799, 2.891, 18.45], [9.552, 4.287, 15.474], [0.692, 8.868, 16.46], [0.184, 2.472, 18.92], [3.863, 1.137, 18.11], [5.259, 8.136, 17.381], [5.958, 3.468, 16.816], [4.044, 1.582, 14.795]]}, "structure_after_r2SCAN": {"cell_angstrom": [10.5, 10.5, 29.0], "elements": "Si O Si Si Si O O O O Si O O Si O O O O O Si O O Si O O Si Si O Si O Si O O O O Si O O Si O Si O O O Si Si O Si Si Si O Si O O O Si O O O O O O O O Si O O O O O Si O O O Hf Hf Hf Hf Hf Hf O Hf O Hf O O O O O Hf Hf O O O O Hf O O O Hf O O O O O Hf O O O O Hf Hf Hf Hf O O O O O O O O Hf O Hf O O O Hf O O O O Hf O O O O Hf O Hf O O Hf O O Sn O O Sn O O O O O O Sn Sn O O Sn Tm Sn O O Tm O O", "tags": "11110110001110111110001100100110001001000111100100111100011001000011011112122121111121212221122221111212121121221211221111211221112211222222122211111111111111111111111", "positions_angstrom": [[10.01, 8.253, 11.892], [9.482, 0.981, 14.292], [6.011, 7.598, 11.784], [2.268, 7.226, 9.416], [8.864, 7.868, 6.351], [10.2, 2.148, 11.99], [1.526, 5.912, 10.068], [5.533, 2.681, 6.688], [7.373, 4.471, 6.048], [2.384, 2.802, 8.904], [3.035, 9.689, 12.68], [9.366, 3.946, 10.259], [5.445, 4.634, 11.725], [10.433, 10.126, 8.579], [4.275, 9.98, 10.293], [9.092, 1.41, 9.779], [9.482, 8.114, 10.315], [3.449, 1.872, 9.713], [8.143, 7.534, 9.511], [9.747, 3.645, 5.399], [7.304, 3.575, 8.492], [9.928, 2.061, 5.779], [6.174, 6.028, 12.262], [0.423, 9.554, 12.355], [4.35, 5.27, 8.808], [6.373, 3.944, 7.199], [2.22, 8.372, 10.549], [0.784, 9.171, 7.567], [3.167, 4.187, 8.689], [1.117, 5.63, 11.575], [0.404, 6.872, 12.22], [6.188, 0.344, 5.669], [8.029, 0.079, 7.515], [1.421, 7.861, 8.252], [10.096, 2.51, 10.456], [2.064, 2.247, 7.44], [4.922, 0.519, 8.022], [6.45, 1.812, 11.666], [10.311, 8.581, 6.43], [8.949, 4.845, 6.181], [3.718, 6.763, 8.888], [1.574, 10.067, 14.822], [6.209, 8.656, 13.029], [8.513, 4.541, 9.036], [4.69, 0.852, 9.57], [1.906, 10.106, 6.884], [2.13, 1.106, 6.307], [9.038, 1.996, 13.129], [5.07, 1.144, 6.522], [5.334, 5.141, 7.539], [3.503, 9.008, 11.287], [4.418, 7.71, 11.516], [6.094, 1.421, 10.125], [8.005, 5.935, 9.628], [7.746, 10.481, 5.909], [3.649, 1.097, 5.724], [9.071, 6.394, 5.676], [5.114, 4.985, 10.18], [6.522, 3.43, 11.743], [9.815, 1.931, 7.408], [0.899, 1.515, 5.308], [5.283, 1.038, 12.462], [9.45, 4.824, 7.738], [9.256, 0.728, 8.347], [8.181, 7.773, 7.836], [7.981, 8.925, 5.469], [1.557, 4.354, 12.295], [7.823, 1.282, 12.296], [8.751, 1.072, 5.192], [1.597, 10.388, 13.207], [6.848, 8.008, 10.415], [1.036, 2.731, 9.767], [3.536, 7.846, 18.731], [7.082, 9.135, 23.172], [5.522, 5.177, 15.962], [8.832, 6.55, 22.073], [5.329, 1.299, 22.071], [3.42, 5.89, 19.174], [5.33, 6.548, 22.074], [2.059, 2.221, 16.459], [7.074, 5.408, 19.533], [10.412, 7.444, 17.628], [5.535, 2.344, 18.291], [4.081, 3.662, 18.868], [1.828, 10.43, 23.542], [8.741, 6.516, 19.847], [0.085, 5.142, 21.594], [1.678, 6.473, 19.998], [0.081, 9.137, 23.173], [1.83, 6.549, 22.078], [0.077, 10.391, 21.589], [2.04, 1.114, 19.789], [1.964, 4.766, 17.901], [3.578, 10.386, 21.587], [0.081, 3.885, 23.175], [7.081, 2.412, 21.783], [1.828, 2.735, 23.598], [5.324, 6.207, 19.962], [7.755, 8.1, 14.503], [7.485, 8.542, 17.487], [9.068, 4.824, 17.61], [8.832, 7.986, 23.6], [1.347, 9.176, 19.633], [5.33, 10.427, 23.544], [7.215, 10.19, 19.352], [0.081, 7.668, 21.783], [6.614, 6.047, 17.653], [5.694, 1.22, 19.952], [8.828, 10.428, 23.548], [3.347, 9.84, 19.259], [8.832, 1.3, 22.072], [3.581, 9.135, 23.171], [0.077, 0.339, 19.354], [1.83, 7.989, 23.601], [1.711, 7.275, 15.518], [4.111, 6.068, 17.092], [7.082, 10.385, 21.587], [3.58, 7.661, 21.786], [5.403, 9.409, 18.96], [9.148, 9.252, 19.63], [8.704, 3.447, 13.714], [2.758, 3.236, 13.72], [0.08, 2.419, 21.78], [2.256, 2.72, 18.314], [8.723, 8.031, 12.793], [7.081, 7.662, 21.784], [8.827, 5.177, 23.544], [10.554, 7.687, 19.615], [8.767, 1.291, 19.856], [1.879, 1.476, 13.123], [5.33, 2.735, 23.597], [3.576, 5.134, 21.591], [8.674, 0.415, 16.041], [1.202, 4.281, 14.892], [7.078, 5.136, 21.589], [3.579, 2.412, 21.784], [5.328, 5.176, 23.547], [3.579, 3.884, 23.174], [8.832, 2.736, 23.6], [1.828, 1.301, 22.069], [4.171, 4.064, 12.53], [5.331, 7.986, 23.598], [7.08, 3.883, 23.172], [1.83, 5.178, 23.554], [6.137, 7.018, 15.285], [2.291, 5.51, 16.067], [9.049, 2.417, 16.413], [7.095, 10.096, 14.973], [3.074, 0.537, 16.055], [2.297, 9.716, 17.349], [4.471, 9.543, 15.635], [7.284, 0.95, 17.725], [8.692, 6.334, 15.318], [3.785, 4.567, 15.051], [10.221, 10.438, 17.363], [8.517, 6.81, 17.251], [5.326, 10.418, 14.05], [7.152, 3.481, 19.169], [9.397, 8.965, 15.431], [8.862, 2.869, 18.319], [9.584, 4.27, 15.369], [0.738, 8.831, 16.303], [0.253, 2.449, 18.751], [3.922, 1.092, 17.915], [5.288, 8.088, 17.211], [6.062, 3.43, 16.613], [4.101, 1.553, 14.68]]}, "notes_on_the_results": {"known_limit": "Where our DFT code holds a lanthanide's 4f shell in the core, it uses pslibrary's PAW files with an added f projector. That projector was set by agreement with VASP, so a repeat in VASP isn't wholly independent. "}, "run_times": ["melt and quench of 2 cells with the learned potential PET-MAD, 64 runs (167 atoms): 2,134 to 5,450 s each on 4 vCPUs (AMD EPYC, Intel Xeon).", "r²SCAN relaxation in our DFT code, 127 runs (167 atoms): 148 to 1,973 s each on 16 vCPUs (AMD EPYC, Intel Xeon).", "HSE06 single point in our DFT code, 4 runs (167 atoms): 492 to 807 s each on 16 vCPUs (AMD EPYC)."]}